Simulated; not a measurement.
{"formula": "ScNb2Pd9", "space_group": "P4/mmm", "property": "plasma frequency and Fermi velocity", "method": {"name": "r²SCAN", "program": "The DFT code and BoltzTraP2 26.3.1", "known_error": "In our tests on 28 metals, its plasma frequencies missed the measured ones by 13% in the median and were mostly too high, most of all in the magnets Fe and FeSn, at 1.7 and 2.6 times the measured."}, "notes": ["BoltzTraP2 interpolated the bands from 300 irreducible k-points. The sums over the Fermi surface are at 300 K, without spin–orbit coupling. The plasma frequency is Drude's, unscreened. All electrons are taken to have one mean free path λ, which isn't calculated. Correlations that make electrons heavier are left out.", "These are the figures of the magnetic order that is given, and can change much with that order."], "caution": "The crystal's structure or ground state is in some doubt; see the notes after the results.", "structure": {"cell": {"a": 3.943, "c": 11.908}, "sites": [["Sc", "1a", 0, 0, 0], ["Nb", "2g", 0, 0, 0.3308], ["Pd", "1c", 0.5, 0.5, 0], ["Pd", "2e", 0, 0.5, 0.5], ["Pd", "2h", 0.5, 0.5, 0.3361], ["Pd", "4i", 0, 0.5, 0.1713]], "relaxed_in": "r²SCAN", "starting_structure": "a calculated one from the Alexandria database"}, "values": {"plasma_frequency_eV": 2.49, "rms_fermi_velocity_1e5_m_per_s": 2.35, "resistivity_times_mean_free_path_1e-16_ohm_m2": 22.7, "lowest_plasma_frequency_eV": 1.81, "highest_plasma_frequency_eV": 2.77, "resistivity_times_mean_free_path_along_best_axis_1e-16_ohm_m2": 18.6, "resistivity_times_mean_free_path_along_worst_axis_1e-16_ohm_m2": 40.6, "spin_polarisation_of_current_percent": 35}, "ground_state": {"method": "r²SCAN", "program": "dft", "energy_above_hull_meV_per_atom": 60, "magnetic_order": "ferromagnetic", "kind_of_order_is_decided_in_this_method": false}, "notes_on_the_results": {"notes": ["The plasma frequency is 2.77 eV in the ab plane and 1.81 along c, with a root mean square of 2.49.", "The resistivity times λ is 18.6 × 10⁻¹⁶ Ω m² in the ab plane and 40.6 along c, with a harmonic mean of 22.7.", "The mean plasma frequency is 2.05 eV for the majority spin and 1.42 eV for the minority spin, which add in squares. In these sums the two spins have 0.58 and 0.08 states per eV and atom, with root-mean-square velocities of 2.06 and 3.84 × 10⁵ m/s. With one relaxation time, the current's spin polarisation is 35%, in favour of the majority spin.", "The remaining notes are on the crystal's structure and ground state.", "The magnetic order is undecided, since the lowest states are too close to rank with confidence. DFT often gives a metal weak moments that the real one lacks, so this one's may not be real."]}, "run_times": {"this_property": ["r²SCAN single point with band energies, 5 runs (12 atoms, 648 k-points, spin-polarised): from 19 s (bands at 126 k-points) to 74 s (bands at 320 k-points) on 16 vCPUs, summing to 3.9 min.", "BoltzTraP2, band interpolation and Boltzmann transport, 3 runs (12 atoms, 16 bands): from 12 s (300 irreducible k-points) to 14 s (126 irreducible k-points) on 4 vCPUs (Intel Xeon), summing to 40 s.", "Together these used 64 vCPU-minutes."]}}